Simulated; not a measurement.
{"formula": "AcGa3(BO3)4", "space_group": "R32", "property": "relaxed structure and formation energy", "method": {"name": "r²SCAN", "program": "dft", "known_error": "On oxides and halides in our tests, it missed measured formation enthalpies by 0.07 eV per atom and volumes by 1% on average."}, "notes": ["A learned potential took the relaxation's first steps, and DFT finished it. No distortion of lower symmetry was looked for, except any that an order of spins or orbitals brings, so the crystal may be unstable against one.", "The values with spin–orbit coupling rest on a further run, with no atom moved. All the others leave it out.", "The hull is built from a list of measured and predicted phases of these elements, in the same method. Most of those were relaxed by a learned potential and then loosely by DFT, which in a few left the potential's cell as it was.", "A label such as B1 counts that element's sites, in the structure's order.", "Our list of phases has no other structure of this formula, so none was compared.", "Actinium has no stable isotope, so this crystal is radioactive.", "The gap in r²SCAN is typically 20 to 30% too narrow, by our tests."], "structure": {"cell": {"a": 9.578, "c": 7.645}, "sites": [["Ga", "9d", 0.5538, 0, 0], ["Ac", "3a", 0, 0, 0], ["B", "3b", 0, 0, 0.5], ["B", "9e", 0.4413, 0, 0.5], ["O", "9e", 0.5876, 0, 0.5], ["O", "9e", 0.8545, 0, 0.5], ["O", "18f", 0.0297, 0.2206, 0.1944]], "relaxed_in": "r²SCAN", "before_relaxation": {"source": "a calculated one from the Alexandria database", "space_group": "R32", "cell": {"a": 9.669, "c": 7.759}, "sites": [["Ga", "9d", 0.5523, 0, 0], ["Ac", "3a", 0, 0, 0], ["B", "3b", 0, 0, 0.5], ["B", "9e", 0.4425, 0, 0.5], ["O", "9e", 0.5883, 0, 0.5], ["O", "9e", 0.855, 0, 0.5], ["O", "18f", 0.0281, 0.2187, 0.1936]]}}, "values": {"formation_energy_eV_per_atom": -2.577, "energy_above_hull_meV_per_atom": 34, "cohesive_energy_eV_per_atom": 6.12, "band_gap_eV": 5.07, "gap_is_direct": true, "least_direct_gap_eV": 5.07, "density_g_per_cm3": 5.51, "volume_Å3_per_atom": 10.12, "magnetic_order": "none", "formation_energy_with_spin_orbit_eV_per_atom": -2.577, "band_gap_with_spin_orbit_eV": 5.04, "least_direct_gap_with_spin_orbit_eV": 5.04, "dimensions_of_bonding": 3, "is_polar": false, "nearest_neighbours_Å": {"B–O": 1.36, "Ga–O": 1.91, "Ac–O": 2.48}, "neighbours": {"Ga": "6 O (2 at 1.91, 2 at 2.02 and 2 at 2.05 Å) [GaO₆ octahedron, angles 78 to 95°]", "Ac": "6 O at 2.48 Å [distorted AcO₆ trigonal prism; 6 more O at 3.16 Å]", "B1 and B2": "3 O at 1.36 to 1.40 Å", "O1 and O2": "1 B at 1.39 to 1.40 Å and 2 Ga at 2.02 to 2.05 Å", "O3": "1 B at 1.36 Å, 1 Ga at 1.91 Å (B–O–Ga 137°) and 1 Ac at 2.48 Å"}, "shortest_distances_of_other_pairs_Å": {"Ga–Ga": 3.16, "Ga–Ac": 3.8}, "lowest_mixture_of_other_formulas": [{"formula": "Ga2O3", "space_group": "C2/m", "share_of_atoms": 0.375, "formation_energy_eV_per_atom": -2.087, "structure_is_from": "the Materials Project"}, {"formula": "AcB5O9", "space_group": "P2_1/c", "share_of_atoms": 0.375, "formation_energy_eV_per_atom": -2.876, "structure_is_by_analogy": true}, {"formula": "AcB3O6", "space_group": "P2_1/c", "share_of_atoms": 0.25, "formation_energy_eV_per_atom": -3.0, "structure_is_by_analogy": true}], "energy_above_that_mixture_meV_per_atom": 34}, "notes_on_the_results": {"notes": ["Through its 6 O, Ga shares edges with 2 Ga, and corners with 2 Ac and 6 B. Through its 6 O, Ac shares corners with 6 Ga and 6 B. Through its 3 O, B1 shares corners with 6 Ga. Through its 3 O, B2 shares corners with 4 Ga and 2 Ac.", "The formation energy is relative to α-Ga, fcc Ac, α-rhombohedral B and O₂ molecules.", "No moments survive from a start with parallel spins.", "The band gap is direct, at Γ."]}, "run_times": {"relaxation_and_ground_state": ["The learned potential PET-MAD, first guess at the structure, which DFT may not use (20 atoms): 14 s on 4 vCPUs (AMD EPYC).", "r²SCAN single point, 3 runs (20 atoms): from 13 s (28 k-points) to 83 s (54 k-points, spin-polarised) on 4 vCPUs (Intel Xeon), summing to 2.4 min.", "r²SCAN relaxation (20 atoms, 54 k-points, 6 steps): 2.1 min on 4 vCPUs (Intel Xeon).", "r²SCAN single point with band energies (20 atoms, 54 k-points, bands at 62 k-points): 7 s on 16 vCPUs (AMD EPYC).", "r²SCAN single point with band energies (20 atoms, 54 k-points, bands at 15 k-points): 25 s on 4 vCPUs (Intel Xeon).", "r²SCAN+SOC single point with band energies (20 atoms, 28 k-points, bands at 9 k-points): 41 s on 16 vCPUs (Intel Xeon).", "Together these used 33 vCPU-minutes."]}}